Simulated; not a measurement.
{"formula": "CaY3Ir", "space_group": "P2_1/m", "property": "Bader charges", "method": {"name": "r²SCAN, with Bader's analysis of the density", "program": "our DFT code", "known_error": "In our tests on over 100 crystals, our DFT code's and VASP's mean charges of an element differed by 0.01 e in the median, and by about 0.3 e at most, in perchlorates, where our DFT code's match a calculation with all the electrons."}, "notes": ["Sites are numbered by element in the order of the structure's list, and are given only where an element's atoms differ by 0.05 e or more.", "A Bader charge is not an oxidation state: in a salt it's usually smaller, and in an alloy it also counts how the atoms share the space.", "Our own script averages the atoms' charges, and gives any maximum of the density on a bond between two like atoms of a non-metal or metalloid to those atoms.", "Electrons between the atoms, as in an electride, count as an atom's unless the density has a maximum there.", "The values leave out spin–orbit coupling."], "caution": "The crystal's structure or ground state is in some doubt; see the notes after the results.", "structure": {"cell": {"a": 9.053, "b": 3.758, "c": 9.273, "beta": 104.63}, "sites": [["Ca", "2e", 0.0243, 0.25, 0.1855], ["Y", "2e", 0.1998, 0.25, 0.5844], ["Y", "2e", 0.3394, 0.25, 0.9764], ["Y", "2e", 0.5958, 0.25, 0.6658], ["Ir", "2e", 0.5962, 0.25, 0.2359]], "relaxed_in": "r²SCAN", "starting_structure": "a calculated one from the Open Quantum Materials Database"}, "values": {"mean_charges_e": {"Ca": 1.05, "Y": 0.69, "Ir": -3.12}, "charges_of_unlike_sites_e": {"Y1": 0.3, "Y2": 0.81, "Y3": 0.96}, "mean_basin_volumes_Å3": {"Ca": 20.8, "Y": 30.3, "Ir": 41.0}}, "ground_state": {"method": "r²SCAN", "program": "our DFT code", "energy_above_hull_meV_per_atom": 48, "magnetic_order": "ferromagnetic", "kind_of_order_is_decided_in_this_method": false}, "notes_on_the_results": {"notes": ["The remaining notes are on the crystal's structure and ground state.", "DFT often gives a metal weak moments that the real one lacks, so this one's may not be real."]}, "run_times": {"this_property": ["Our DFT code, r²SCAN single point with Bader charges (10 atoms, 330 k-points, spin-polarised): 1.7 min on 16 vCPUs (AMD EPYC)."]}}